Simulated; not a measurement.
{"formula": "USbSe4", "space_group": "C2/m", "property": "band gap", "method": {"name": "HSE06, without phonons or spin–orbit coupling", "program": "dft", "known_error": "We have no test on such magnets, and in our tests on four magnetic dioxides of actinides HSE06 missed the measured gap by 0.3 eV on average."}, "notes": ["Whether the gap is direct is judged in the zone of the magnetic cell, which is twice as large as the crystal's primitive cell and folds its bands.", "Spin–orbit coupling, which is left out, splits a partly filled f shell, and may change this gap markedly.", "The remaining notes are on the crystal's structure and ground state.", "A partly filled 5f shell has several states in r²SCAN, and a calculation can end in one that is up to 0.1 eV per atom above the lowest, with another gap and another ranking of the magnetic orders.", "The ground state's moments on uranium are the spins alone, without the orbital moments that spin–orbit coupling brings. The real moments on uranium, and their order, may be quite different, or they may vanish.", "r²SCAN puts the filled 5f levels of uranium too high and the empty ones too low, so the real gap may be much wider than r²SCAN's.", "r²SCAN+rVV10 can choose the wrong magnetic order, or give one to a crystal that really has none."], "values": {"band_gap_eV": 1.15, "gap_type": "indirect", "least_direct_gap_eV": 1.23, "band_gap_with_spin_orbit_eV": null}, "structure": {"cell": {"a": 14.051, "b": 4.1, "c": 7.077, "beta": 120.18}, "sites": [["U", "2a", 0, 0, 0], ["Sb", "2d", 0, 0.5, 0.5], ["Se", "4i", 0.1257, 0, 0.8076], ["Se", "4i", 0.3748, 0, 0.7163]], "relaxed_in": "r²SCAN+rVV10", "starting_structure": "a calculated one from the Alexandria database"}, "ground_state": {"method": "r²SCAN+rVV10", "program": "dft", "energy_above_hull_meV_per_atom": 52, "band_gap_eV": 0.54, "band_gap_with_spin_orbit_eV": 0.42, "magnetic_order": "antiferromagnetic"}, "notes_on_the_results": {"notes": ["HSE06 with spin–orbit coupling isn't set up here for magnets. The change that the coupling makes in r²SCAN+rVV10 would leave a gap of 1.03 eV, but what it does to this partly filled shell there needn't hold in HSE06."]}, "run_times": {"this_property": ["HSE06 single point with band energies, 2 runs (12 atoms, 3×3×3 k-mesh, bands at 9 k-points, spin-polarised): 12 to 14 min each on 16 vCPUs.", "PBEsol+U single point, 2 runs (12 atoms, 8 k-points, spin-polarised): 7 s to 2.1 min each on 4 vCPUs.", "PBEsol+U search for the lowest filling of the orbitals (12 atoms, 8 k-points, spin-polarised, light settings): 4.5 min on 4 vCPUs (Intel Xeon).", "Together these used 7.3 vCPU-hours."]}}